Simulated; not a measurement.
{"material": "amorphous SiO₂/largely crystalline HfO₂ with an oxide layer of 50% Ge and 50% Y", "family": "dipole layers between amorphous silica and largely crystalline hafnia", "design": {"dopant": "Y", "codopant": "Ge", "share": 50}, "added_cations_1e14_per_cm2": {"Ge": 3.63, "Y": 3.63}, "method": "Learned potentials made this structure. NEP89 quenched the two films, and PET-MAD relaxed them, and then, with every mass set to 25 u, melted the middle of the stack at 5000 K, held it at 3200 K for 4.5 ps, cooled it to 1400 K in 9 ps and then to 100 K, and relaxed it. r²SCAN at 500 eV (PAW, Γ point, dipole correction) then relaxed it for up to 12 steps, towards 0.12 eV/Å. Atoms tagged 0 stayed where the potentials put them, and those tagged 2 moved as one body. The undoped stacks' and crystalline oxides' values were calculated beforehand in the DFT code, with the same PAW files. A threshold shift is the vacuum step of a blank, which is the same stack with a layer of HfO₂, less this stack's.", "check_against_measurements": "This method missed its check: for six elements, differences between mean shifts were 0.32 V off, where 0.25 was allowed and predicting no change gives 0.44. That supports a large change's direction, and not its size. The other quantities are unchecked. No measured shift was compared for Ge. Measured with Y alone, in other stacks: −0.14 V for 0.1 nm of its oxide, and −0.22 V for 0.7 nm (Zheng et al., IEEE Transactions on Electron Devices, 2022).", "limits": "There is no silicon channel, gate metal or fixed charge, and the layer was put at the interface by hand. The potentials have no explicit long-range electrostatics. PET-MAD's energies favour large dipoles more than r²SCAN's do, so it probably exaggerates differences between layers. The slab's free faces can set its gap. The melt's height is fixed by an assumed volume for each oxide, which the added thickness mostly repeats.", "note": "This is one small glass. Its step scatters from glass to glass by 0.6 to 1.2 V, depending on the layer, so only the mean of many is a prediction. A state's shares are as the DFT code divides it among the atoms, and another division would give other shares.", "zero_of_the_shifts": "The blank only adds HfO₂ to HfO₂, which should shift nothing, yet its vacuum step lies 0.26 ± 0.05 V from that of the stack with no layer, for an unknown cause. So the zero of these shifts is unsure by about that much, and those from the blank were mostly more negative than the measured ones. This layer's mean shift is negative from the blank and positive from the stack with no layer, so the calculation doesn't show which way it moves a threshold.", "threshold_shift_of_all_cells_V": {"mean": -0.162, "standard_error": 0.073, "cells": 127, "mean_from_the_stack_with_no_layer": 0.098}, "r2SCAN": {"vacuum_step_hafnia_less_silica_eV": -2.842, "slab_gap_eV": 3.314, "highest_filled_state_shares": {"Si": 0.03, "O": 0.95, "Hf": 0.0, "Y": 0.01, "Ge": 0.0}, "lowest_empty_state_shares": {"Si": 0.0, "O": 0.4, "Hf": 0.6, "Y": 0.0, "Ge": 0.0}, "threshold_shift_V": 1.063, "largest_force_left_eV_per_angstrom": 0.114, "dopants": {"Ge": {"effective_coordination_number": 3.93, "oxygen_bond_angstrom": 1.764, "share_of_its_oxygens_on_Si": 0.21, "share_of_its_oxygens_on_Hf": 0.36}, "Y": {"effective_coordination_number": 4.66, "oxygen_bond_angstrom": 2.245, "share_of_its_oxygens_on_Si": 0.47, "share_of_its_oxygens_on_Hf": 0.41}}, "Si_O_Si_bridges": 42, "oxygens_on_one_Si": 12, "O_O_bonds": 0}, "structure_from_the_learned_potentials": {"cell_angstrom": [10.5, 10.5, 29.0], "elements": "Si O O Si O O O O O O O O O O Si O O O O Si O Si O Si O O O Si O O Si O Si Si O O O O O Si O O Si Si Si Si Si O O O O O O Si Si O O O Si Si Si Si O O O O O O Si Si O O O O O Hf O O Hf Hf O O O Hf Hf O Hf O Hf O O Hf O O O O O O O O O O Hf Hf O Hf O Hf Hf Hf O O Hf O O O O O O O O Hf O O O O O O Hf O O Hf O Hf Hf O Hf O Hf Hf Hf O O O O Y Y O O O O O O Ge O Y O Ge O O O Y O Ge O Ge", "tags": "0110000011001011011111110101001001100110111010111110011011000011000001101222211212122212221112222212212111211111211122111211212112221111222121221111111111111111111111", "positions_angstrom": [[5.218, 5.362, 7.899], [2.361, 6.703, 11.155], [8.051, 3.71, 9.214], [4.324, 3.213, 6.01], [1.137, 1.319, 5.825], [6.629, 0.207, 6.028], [0.399, 10.289, 7.98], [4.559, 6.758, 7.34], [2.522, 4.345, 9.945], [3.322, 1.905, 9.584], [2.836, 3.386, 5.368], [2.194, 7.564, 6.556], [0.888, 8.486, 9.98], [7.838, 1.337, 8.145], [2.103, 2.911, 9.291], [7.835, 6.425, 9.221], [4.456, 1.588, 6.138], [8.987, 9.41, 9.52], [7.945, 9.517, 11.987], [0.621, 1.507, 11.522], [5.407, 5.609, 9.465], [4.763, 9.469, 9.235], [4.641, 10.389, 10.564], [10.096, 5.404, 11.518], [0.028, 6.51, 5.407], [2.032, 1.072, 12.241], [10.154, 7.907, 7.561], [1.167, 7.811, 11.452], [5.563, 3.87, 5.134], [4.366, 4.037, 7.432], [10.234, 3.392, 17.558], [4.326, 9.26, 6.187], [7.028, 4.199, 5.835], [8.787, 5.144, 8.905], [1.6, 8.649, 12.741], [3.38, 8.829, 8.552], [7.637, 2.713, 6.044], [5.836, 8.268, 9.444], [8.876, 4.716, 12.264], [1.472, 2.885, 6.104], [6.568, 6.768, 11.547], [10.243, 7.011, 11.841], [8.734, 10.307, 10.878], [0.607, 7.782, 6.237], [2.428, 5.111, 11.382], [0.201, 0.11, 6.358], [1.565, 1.65, 13.709], [3.601, 4.669, 12.436], [7.137, 9.461, 16.369], [0.174, 2.336, 12.997], [5.551, 3.316, 14.201], [1.792, 2.91, 7.696], [9.182, 0.542, 6.047], [6.426, 6.812, 9.987], [7.487, 2.206, 9.455], [9.522, 5.233, 7.457], [5.902, 2.27, 9.78], [0.811, 2.357, 10.17], [10.381, 8.952, 8.793], [7.81, 1.194, 6.543], [5.103, 0.162, 6.58], [3.623, 8.076, 7.126], [10.057, 5.219, 9.916], [8.152, 1.331, 10.641], [5.194, 0.178, 8.188], [0.514, 9.245, 5.523], [6.644, 5.122, 7.131], [0.252, 3.848, 5.631], [9.777, 5.136, 5.87], [4.626, 1.528, 10.463], [2.73, 2.672, 14.199], [8.309, 4.967, 5.148], [8.068, 1.845, 14.658], [5.478, 8.485, 22.042], [5.479, 5.766, 21.857], [1.981, 7.02, 23.439], [1.98, 5.767, 21.857], [10.246, 0.198, 11.383], [9.026, 5.745, 19.766], [5.476, 1.765, 23.431], [7.253, 9.809, 20.145], [3.726, 0.472, 23.795], [3.834, 10.086, 20.162], [7.227, 9.603, 22.328], [0.228, 4.358, 22.345], [1.975, 3.24, 22.049], [3.912, 8.732, 18.347], [7.225, 2.912, 23.865], [8.975, 1.765, 23.433], [8.978, 3.243, 22.052], [1.073, 0.578, 14.792], [1.579, 5.307, 16.409], [7.507, 1.819, 19.58], [7.227, 8.167, 23.861], [1.971, 0.516, 21.844], [8.982, 5.771, 21.863], [8.975, 0.518, 21.844], [1.98, 8.487, 22.041], [3.661, 7.144, 19.709], [0.226, 2.912, 23.866], [5.476, 0.514, 21.843], [7.209, 4.644, 20.204], [3.728, 4.355, 22.337], [1.902, 0.58, 19.733], [8.586, 5.937, 14.76], [5.557, 6.19, 19.652], [3.73, 8.168, 23.86], [1.794, 5.862, 19.736], [3.608, 3.509, 18.282], [9.248, 0.787, 19.677], [5.521, 10.014, 18.25], [3.384, 4.515, 20.022], [5.479, 7.019, 23.44], [0.21, 4.676, 20.328], [0.07, 7.094, 19.766], [0.342, 1.825, 19.962], [7.225, 0.47, 23.8], [3.731, 5.723, 23.812], [6.584, 2.67, 16.7], [8.954, 4.247, 18.234], [5.161, 2.446, 19.078], [3.729, 9.603, 22.324], [1.176, 4.116, 18.111], [2.726, 1.776, 18.433], [7.229, 5.724, 23.818], [7.483, 7.113, 19.62], [8.979, 8.49, 22.05], [0.194, 9.764, 20.137], [6.926, 3.411, 18.465], [5.478, 3.239, 22.046], [0.236, 5.724, 23.821], [1.975, 1.765, 23.432], [9.204, 7.259, 17.346], [5.683, 0.691, 19.816], [7.242, 8.738, 18.308], [1.742, 6.741, 17.825], [0.23, 9.605, 22.326], [0.223, 0.47, 23.801], [8.981, 7.022, 23.446], [0.233, 8.529, 18.301], [7.228, 4.357, 22.343], [5.586, 7.521, 18.082], [3.726, 2.913, 23.861], [0.233, 8.168, 23.859], [2.036, 9.482, 18.431], [9.317, 0.03, 15.848], [7.6, 7.739, 13.096], [3.299, 4.465, 16.53], [5.328, 0.615, 15.009], [9.062, 9.842, 18.161], [10.484, 3.955, 15.999], [0.994, 4.728, 12.072], [5.815, 8.329, 14.18], [6.364, 2.015, 15.098], [3.94, 8.986, 16.217], [9.101, 3.815, 14.121], [0.797, 6.757, 15.204], [5.568, 9.404, 15.463], [5.442, 4.801, 18.27], [4.587, 2.044, 11.992], [0.441, 9.152, 16.415], [1.879, 8.94, 14.814], [9.145, 8.624, 14.648], [4.119, 3.183, 13.195], [9.776, 1.844, 17.554], [9.533, 7.171, 15.553]]}, "structure_after_r2SCAN": {"cell_angstrom": [10.5, 10.5, 29.0], "elements": "Si O O Si O O O O O O O O O O Si O O O O Si O Si O Si O O O Si O O Si O Si Si O O O O O Si O O Si Si Si Si Si O O O O O O Si Si O O O Si Si Si Si O O O O O O Si Si O O O O O Hf O O Hf Hf O O O Hf Hf O Hf O Hf O O Hf O O O O O O O O O O Hf Hf O Hf O Hf Hf Hf O O Hf O O O O O O O O Hf O O O O O O Hf O O Hf O Hf Hf O Hf O Hf Hf Hf O O O O Y Y O O O O O O Ge O Y O Ge O O O Y O Ge O Ge", "tags": "0110000011001011011111110101001001100110111010111110011011000011000001101222211212122212221112222212212111211111211122111211212112221111222121221111111111111111111111", "positions_angstrom": [[5.218, 5.362, 7.899], [2.476, 6.763, 11.065], [8.089, 3.728, 9.237], [4.324, 3.213, 6.01], [1.137, 1.319, 5.825], [6.629, 0.207, 6.028], [0.399, 10.289, 7.98], [4.559, 6.758, 7.34], [2.58, 4.393, 9.848], [3.342, 1.926, 9.594], [2.836, 3.386, 5.368], [2.194, 7.564, 6.556], [0.942, 8.522, 9.933], [7.838, 1.337, 8.145], [2.14, 2.938, 9.267], [7.855, 6.438, 9.217], [4.456, 1.588, 6.138], [9.017, 9.419, 9.556], [7.989, 9.575, 11.997], [0.669, 1.573, 11.498], [5.422, 5.611, 9.465], [4.769, 9.463, 9.225], [4.649, 10.383, 10.556], [10.219, 5.469, 11.47], [0.028, 6.51, 5.407], [2.106, 1.162, 12.179], [10.154, 7.907, 7.561], [1.288, 7.865, 11.38], [5.563, 3.87, 5.134], [4.366, 4.037, 7.432], [10.456, 3.564, 17.392], [4.326, 9.26, 6.187], [7.028, 4.199, 5.835], [8.812, 5.161, 8.907], [1.762, 8.75, 12.619], [3.38, 8.829, 8.552], [7.637, 2.713, 6.044], [5.851, 8.27, 9.435], [8.988, 4.823, 12.236], [1.472, 2.885, 6.104], [6.592, 6.759, 11.534], [10.387, 7.063, 11.819], [8.78, 10.358, 10.884], [0.607, 7.782, 6.237], [2.543, 5.17, 11.272], [0.201, 0.11, 6.358], [1.692, 1.784, 13.638], [3.756, 4.732, 12.278], [7.292, 9.597, 16.175], [0.272, 2.435, 12.968], [5.719, 3.432, 14.035], [1.792, 2.91, 7.696], [9.182, 0.542, 6.047], [6.442, 6.817, 9.972], [7.51, 2.226, 9.441], [9.522, 5.233, 7.457], [5.924, 2.283, 9.758], [0.836, 2.429, 10.154], [10.381, 8.952, 8.793], [7.81, 1.194, 6.543], [5.103, 0.162, 6.58], [3.623, 8.076, 7.126], [10.11, 5.279, 9.881], [8.188, 1.368, 10.631], [5.194, 0.178, 8.188], [0.514, 9.245, 5.523], [6.644, 5.122, 7.131], [0.252, 3.848, 5.631], [9.777, 5.136, 5.87], [4.659, 1.519, 10.434], [2.865, 2.806, 14.099], [8.309, 4.967, 5.148], [8.211, 1.881, 14.482], [5.679, 8.715, 21.819], [5.68, 5.996, 21.635], [2.182, 7.25, 23.216], [2.182, 5.997, 21.635], [10.287, 0.264, 11.406], [9.234, 5.984, 19.522], [5.677, 1.995, 23.208], [7.455, 10.033, 19.936], [3.927, 0.702, 23.573], [4.026, 10.296, 19.956], [7.428, 9.833, 22.105], [0.43, 4.588, 22.122], [2.176, 3.47, 21.826], [4.095, 8.927, 18.168], [7.426, 3.142, 23.642], [9.176, 1.995, 23.21], [9.179, 3.473, 21.829], [1.226, 0.697, 14.717], [1.783, 5.462, 16.213], [7.709, 2.027, 19.371], [7.428, 8.397, 23.638], [2.172, 0.746, 21.621], [9.183, 6.001, 21.641], [9.176, 0.748, 21.622], [2.181, 8.717, 21.818], [3.848, 7.341, 19.519], [0.427, 3.142, 23.644], [5.677, 0.744, 21.62], [7.424, 4.862, 19.984], [3.929, 4.585, 22.115], [2.105, 0.79, 19.509], [8.721, 6.033, 14.733], [5.754, 6.382, 19.435], [3.931, 8.398, 23.637], [1.998, 6.047, 19.519], [3.844, 3.703, 18.058], [9.453, 1.007, 19.428], [5.708, 10.216, 18.047], [3.617, 4.717, 19.809], [5.68, 7.249, 23.217], [0.395, 4.89, 20.11], [0.304, 7.306, 19.598], [0.551, 2.033, 19.761], [7.426, 0.7, 23.577], [3.932, 5.954, 23.59], [6.826, 2.876, 16.482], [9.18, 4.442, 18.031], [5.39, 2.656, 18.845], [3.93, 9.833, 22.101], [1.397, 4.305, 17.931], [2.955, 1.976, 18.226], [7.43, 5.954, 23.595], [7.668, 7.33, 19.441], [9.18, 8.72, 21.827], [0.383, 9.986, 19.922], [7.153, 3.624, 18.244], [5.68, 3.469, 21.823], [0.437, 5.954, 23.598], [2.176, 1.995, 23.209], [9.404, 7.378, 17.245], [5.889, 0.904, 19.591], [7.427, 8.937, 18.118], [1.948, 6.92, 17.623], [0.431, 9.835, 22.103], [0.424, 0.7, 23.578], [9.182, 7.252, 23.223], [0.424, 8.721, 18.118], [7.429, 4.587, 22.12], [5.771, 7.724, 17.902], [3.927, 3.143, 23.638], [0.434, 8.398, 23.637], [2.218, 9.693, 18.209], [9.482, 0.125, 15.587], [7.673, 7.753, 13.018], [3.52, 4.669, 16.325], [5.446, 0.762, 14.917], [9.251, 10.021, 17.935], [10.7, 4.079, 15.825], [1.124, 4.788, 11.999], [5.891, 8.417, 14.052], [6.524, 2.126, 14.926], [4.096, 9.137, 16.07], [9.19, 3.92, 14.067], [0.957, 6.873, 15.022], [5.715, 9.541, 15.298], [5.672, 5.01, 18.043], [4.662, 2.013, 11.979], [0.591, 9.21, 16.207], [2.084, 9.073, 14.653], [9.264, 8.701, 14.504], [4.259, 3.266, 13.069], [9.965, 2.025, 17.405], [9.713, 7.287, 15.432]]}, "run_times": ["melt and quench of 2 cells with the learned potential PET-MAD, 64 runs (166 atoms): 2,985 to 5,822 s each on 4 vCPUs (AMD EPYC, Intel Xeon).", "r²SCAN relaxation, 128 runs (166 atoms): 103 to 894 s each on 16 vCPUs (AMD EPYC, Intel Xeon).", "HSE06 single point, 4 runs (166 atoms): 470 to 863 s each on 16 vCPUs (AMD EPYC, Intel Xeon)."]}